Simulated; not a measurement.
{"formula": "Ag3GeI2F6", "space_group": "C2/m", "property": "relaxed structure and formation energy", "method": {"name": "r²SCAN", "program": "dft", "known_error": "On oxides and halides in our tests, it missed measured formation enthalpies by 0.07 eV per atom and volumes by 1% on average. Its competing phases and elements may have used any of our builds. Put on one zero, their energies agreed within 0.13 meV per atom in nine of ten, but about one magnetic run in fifty ended in another state."}, "notes": ["A learned potential took the relaxation's first steps, and DFT finished it. No distortion of lower symmetry was looked for, except any that an order of spins or orbitals brings, so the crystal may be unstable against one.", "The values with spin–orbit coupling rest on a further run, with no atom moved. All the others leave it out.", "The hull is built from a list of measured and predicted phases of these elements, in the same method. Most of those were relaxed by a learned potential and then loosely by DFT, which in a few left the potential's cell as it was.", "In our tests the cohesive energies of 22 transition metals missed by 0.4 eV per atom on average, and a compound carries its elements' errors in proportion.", "The states at the Fermi level are averaged over about 0.1 eV.", "A label such as Ag1 counts that element's sites, in the structure's order.", "Our list of phases has no other structure of this formula, so none was compared."], "caution": "Some of these results are doubtful; see the notes after them.", "structure": {"cell": {"a": 12.803, "b": 6.386, "c": 5.527, "beta": 89.44}, "sites": [["Ag", "2a", 0, 0, 0], ["Ag", "4f", 0.25, 0.25, 0.5], ["Ge", "2d", 0, 0.5, 0.5], ["I", "4i", 0.2048, 0, 0.1117], ["F", "4i", 0.3848, 0, 0.6921], ["F", "8j", 0.0606, 0.2977, 0.6812]], "relaxed_in": "r²SCAN", "before_relaxation": {"source": "a calculated one from the Alexandria database", "space_group": "C2/m", "cell": {"a": 13.242, "b": 6.557, "c": 5.4, "beta": 90.62}, "sites": [["Ag", "2a", 0, 0, 0], ["Ag", "4f", 0.25, 0.25, 0.5], ["Ge", "2d", 0, 0.5, 0.5], ["I", "4i", 0.2021, 0, 0.1076], ["F", "4i", 0.3856, 0, 0.692], ["F", "8j", 0.0588, 0.2995, 0.6927]]}}, "values": {"formation_energy_eV_per_atom": -1.565, "energy_above_hull_meV_per_atom": 27, "cohesive_energy_eV_per_atom": 3.25, "band_gap_eV": 0.0, "states_at_fermi_level_per_eV_per_atom": 0.47, "unenhanced_sommerfeld_coefficient_mJ_per_K2_per_mol_of_atoms": 1.11, "density_g_per_cm3": 5.62, "volume_Å3_per_atom": 18.83, "magnetic_order": "none", "formation_energy_with_spin_orbit_eV_per_atom": -1.563, "band_gap_with_spin_orbit_eV": 0.0, "states_at_fermi_level_with_spin_orbit_per_eV_per_atom": 0.47, "dimensions_of_bonding": 3, "is_polar": false, "nearest_neighbours_Å": {"Ge–F": 1.81, "Ag–F": 2.59, "Ag–I": 2.7}, "neighbours": {"Ag1": "2 I at 2.70 Å and 4 F at 2.70 Å", "Ag2": "4 F (2 at 2.59 and 2 at 2.63 Å), 2 I at 2.74 Å and 2 Ag at 3.19 Å", "Ge": "6 F at 1.81 Å [GeF₆ octahedron]", "I": "3 Ag (1 at 2.70 and 2 at 2.74 Å)", "F1": "1 Ge at 1.81 Å and 2 Ag at 2.59 Å", "F2": "1 Ge at 1.81 Å and 2 Ag at 2.63 and 2.70 Å"}, "shortest_distances_of_other_pairs_Å": {"Ag–Ge": 3.58}, "lowest_mixture_of_other_formulas": [{"formula": "Ag2GeF6", "space_group": "P2_1/c", "share_of_atoms": 0.75, "formation_energy_eV_per_atom": -2.054, "structure_is_from": "Alexandria"}, {"formula": "AgI", "space_group": "P6_3mc", "share_of_atoms": 0.167, "formation_energy_eV_per_atom": -0.311, "structure_is_from": "the Materials Project"}, {"formula": "I2", "share_of_atoms": 0.083}], "energy_above_that_mixture_meV_per_atom": 27}, "notes_on_the_results": {"notes": ["Through its 2 I and 4 F, Ag1 shares corners with 8 Ag (Ag–F/I–Ag 113 to 115°) and 4 Ge. Through its 2 I and 4 F, Ag2 shares edges with 2 Ag and 2 Ge, and corners with 4 Ag (Ag–F/I–Ag 113 to 115°). Through its 6 F, Ge shares edges with 4 Ag, and corners with 4 Ag.", "The formation energy is relative to fcc Ag, diamond Ge, solid I₂ and F₂ molecules.", "No lower state came from starting with parallel or opposed spins. The first, coarse run had moments, which died in the relaxation.", "Its Fermi level lies about 0.6 eV below a gap of about 2.3 eV, with 1 hole between them for every 12 atoms.", "By the formula's charges, there are holes on its Ag or its anions, which r²SCAN may spread too far. So the real crystal may have moments or a gap, as most other salts with such holes do in our calculations."]}, "run_times": {"relaxation_and_ground_state": ["The learned potential PET-MAD, first guess at the structure, which DFT may not use (12 atoms): 8 s on 4 vCPUs (AMD EPYC).", "r²SCAN single point, 6 runs (12 atoms): from 15 s (90 k-points, light settings) to 33 s (90 k-points, spin-polarised, light settings) on 4 vCPUs (Intel Xeon), summing to 2.6 min.", "r²SCAN single point, 4 runs (spin-polarised, light settings): from 5 s (12 atoms, 90 k-points) to 19 s (24 atoms, 48 k-points) on 16 vCPUs, summing to 44 s.", "r²SCAN relaxation, 3 runs (12 atoms): from 25 s (384 k-points, 2 steps) to 58 s (160 k-points, spin-polarised, 9 steps) on 16 vCPUs (Intel Xeon), summing to 2.1 min.", "r²SCAN single point with band energies (12 atoms, 192 k-points, bands at 276 k-points): 17 s on 16 vCPUs (Intel Xeon).", "r²SCAN single point with density of states (12 atoms, 90 k-points, 720-point k-mesh for the density of states): 18 s on 16 vCPUs (Intel Xeon).", "r²SCAN+SOC single point with density of states (12 atoms, 90 k-points, 720-point k-mesh for the density of states): 23 s on 16 vCPUs (AMD EPYC).", "Together these used 72 vCPU-minutes."]}}